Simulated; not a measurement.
{"material": "NiIn with Au on 1 of 12 Ni sites", "family": "alloyed compounds of solder joints and wire bonds", "design": {"compound": "NiIn", "pad_additive": "Au", "pad_percent": 10, "solder_additive": "none", "solder_percent": 10}, "formula": "Ni11AuIn12", "started_from": "a structure of the plain compound from a list of calculated crystals, which a learned potential may have relaxed", "space_group_of_that_start": "P6/mmm", "method": "r²SCAN, at 0 K, with the cell and atoms relaxed and without spin–orbit coupling", "check_against_measurements": {"summary": "For plain compounds the change of volume passed its check against diffraction, where differences between two missed by 1.6 percentage points (root mean square, 106 crystals), or 2.1 for those of Fe and Co (19). So did an additive's effect on it in alloys without Fe or Co, missing by 0.8 in 10 series. The heat was compared with calorimetry on 52 crystals, and on 11 additions, whose effects it missed by 3.7 kJ for each mole of atoms, against a bar of 2.5, and the energy above rivals is unchecked.", "properties": {"change of volume": {"bar": "missed, with an error in an additive's effect of 1.01 percentage points in alloys with Fe or Co, the only ones that missed, against a bar of 1 and 1.7 for predicting no change", "least_change_taken_as_resolved": "2.2 percentage points"}, "heat of reaction": {"bar": "missed, with an error in a change of 11 kJ for each mole of atoms, against a bar of 8 and 27 for predicting no change", "least_change_taken_as_resolved": "11.1 kJ/mol of atoms"}}}, "warnings": "The compound is in the lowest of the ordered structures that were tried, which isn't always the one that is known, and it may form only when hot or under pressure. Most measured compounds of Cu, Ni, Fe and Co give out more heat than is calculated, so a positive heat needn't mean that one doesn't form. The rivals are the elements and a list of binary compounds, calculated in the same way, with no solid solutions or ternary compounds. Phonons aren't tested.", "volume_change_on_forming_from_the_solid_elements_percent": -6.52, "heat_of_formation_kJ_per_mole_of_atoms": -21.12, "energy_above_its_rivals_kJ_per_mole_of_atoms": 0.58, "rivals_lowest_mixture_by_shares_of_the_atoms": {"Au3In2": 0.052, "AuIn2": 0.031, "NiIn": 0.917}, "largest_move_of_an_atom_on_relaxing_angstrom": 0.12, "largest_strain_of_the_cells_shape_percent": 0.8, "passes_the_test_of_stability": true, "test_of_stability": "On relaxing, no atom moves by over 0.6 Å and the cell's shape strains by at most 12%. The crystal also lies at most 5 kJ for each mole of atoms above its rivals, or, if the compound without additives already lies above its own rivals, at most 5 kJ more than that.", "volume_cubic_angstrom_per_atom": 17.469, "density_g_per_cm3": 8.794, "structure_before_relaxing": {"cell_angstrom": [[0.0, 5.2625, 9.1148], [4.3683, 0.0, 9.1148], [4.3683, 5.2625, 0.0]], "symbols": ["In", "In", "In", "Ni", "Ni", "Au", "In", "In", "In", "Ni", "Ni", "Ni", "In", "In", "In", "Ni", "Ni", "Ni", "In", "In", "In", "Ni", "Ni", "Ni"], "fractional_positions": [[0.66667, 0.16667, 0.33333], [0.83333, 0.83333, 0.66667], [0.25, 0.75, 0.25], [0.25, 0.5, 0.5], [0.0, 0.75, 0.25], [0.0, -0.0, 0.0], [0.16667, 0.66667, 0.83333], [0.33333, 0.33333, 0.16667], [0.75, 0.25, 0.75], [0.75, -0.0, 0.0], [0.5, 0.25, 0.75], [0.5, 0.5, 0.5], [0.66667, 0.66667, 0.83333], [0.83333, 0.33333, 0.16667], [0.25, 0.25, 0.75], [0.25, -0.0, 0.0], [0.0, 0.25, 0.75], [0.0, 0.5, 0.5], [0.16667, 0.16667, 0.33333], [0.33333, 0.83333, 0.66667], [0.75, 0.75, 0.25], [0.75, 0.5, 0.5], [0.5, 0.75, 0.25], [0.5, -0.0, 0.0]]}, "structure_after_relaxing": {"cell_angstrom": [[-0.0, 5.2983, 9.0477], [4.3731, -0.0, 9.0477], [4.3731, 5.2983, -0.0]], "symbols": ["In", "In", "In", "Ni", "Ni", "Au", "In", "In", "In", "Ni", "Ni", "Ni", "In", "In", "In", "Ni", "Ni", "Ni", "In", "In", "In", "Ni", "Ni", "Ni"], "fractional_positions": [[0.6535, 0.16812, 0.3465], [0.83319, 0.83319, 0.66681], [0.25965, 0.74035, 0.25965], [0.24649, 0.50009, 0.49991], [-5e-05, 0.74581, 0.25419], [0.0, -0.0, 0.0], [0.16812, 0.6535, 0.83188], [0.33319, 0.33319, 0.16681], [0.74035, 0.25965, 0.74035], [0.74581, -5e-05, 5e-05], [0.50009, 0.24649, 0.75351], [0.5, 0.5, 0.5], [0.66681, 0.66681, 0.83319], [0.83188, 0.3465, 0.16812], [0.24975, 0.24975, 0.75025], [0.25419, 5e-05, -5e-05], [5e-05, 0.25419, 0.74581], [0.0, 0.5, 0.5], [0.16681, 0.16681, 0.33319], [0.3465, 0.83188, 0.6535], [0.75025, 0.75025, 0.24975], [0.75351, 0.49991, 0.50009], [0.49991, 0.75351, 0.24649], [0.5, -0.0, -0.0]]}, "additives_sites": "One ordered arrangement, the lowest that the learned potential PET-MAD found on relaxing candidates. It also gave the starting volume.", "unused_percentage": "Where the design's additive is \"none\", nothing is added, and the percentage beside it has no effect.", "run_times": ["search of arrangements with the learned potential PET-MAD (24 atoms): 16 s on 16 vCPUs (AMD EPYC).", "r²SCAN relaxation of the cell, 2 runs (24 atoms): 211 to 285 s each on 16 vCPUs (AMD EPYC).", "r²SCAN bands in the DFT code (24 atoms): 72 s on 16 vCPUs (Intel Xeon)."]}